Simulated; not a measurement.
{"formula": "Ca2Mo3O8", "space_group": "P6_3mc", "property": "electric field gradients and quadrupole couplings", "method": {"name": "r²SCAN+U (U = 2.7 eV on Mo)", "program": "dft", "known_error": "In our tests on 74 crystals, none a known magnet or with a U, 83 quadrupole couplings lay typically 10% from the measured ones, but small ones can be far off, and in four salts with nearly degenerate d orbitals Fe's Mössbauer splittings were mostly 1.6 to 3 times too large."}, "notes": ["The gradients are for atoms at rest. Vzz is the tensor's principal value of largest size. A coupling is the size of eQVzz/h, for the isotope's tabulated quadrupole moment Q (Stone, IAEA, INDC(NDS)-0833, 2021). A site's number counts its element's sites in the structure's order.", "The remaining notes are on the crystal's structure and ground state.", "The gap in r²SCAN+U may be too narrow, but a U on Mo or W can also open a gap in a crystal that is really a metal.", "r²SCAN+U can choose the wrong magnetic order, or give one to a crystal that really has none."], "caution": "Some of these results are doubtful; see the notes after them.", "structure": {"cell": {"a": 6.361, "c": 10.209}, "sites": [["Ca", "2b", "1/3", "2/3", 0], ["Ca", "2b", "1/3", "2/3", 0.3851], ["Mo", "6c", 0.1645, 0.8355, 0.6684], ["O", "2a", 0, 0, 0.0657], ["O", "2b", "1/3", "2/3", 0.7774], ["O", "6c", 0.1623, 0.8377, 0.2522], ["O", "6c", 0.4732, 0.5268, 0.5577]], "relaxed_in": "r²SCAN+U (U = 2.7 eV on Mo)", "starting_structure": "a calculated one from the Alexandria database"}, "values": {"sites": {"Ca1": {"Vzz_1e21_V_per_m2": 1.42, "asymmetry": 0.34, "isotope": "43Ca", "quadrupole_coupling_size_MHz": 1.4, "highest_NQR_line_MHz": 0.296}, "Ca2": {"Vzz_1e21_V_per_m2": -3.03, "asymmetry": 0.19, "isotope": "43Ca", "quadrupole_coupling_size_MHz": 2.99, "highest_NQR_line_MHz": 0.638}, "Mo": {"Vzz_1e21_V_per_m2": -7.63, "asymmetry": 0.92, "isotope": "95Mo", "quadrupole_coupling_size_MHz": 4.06, "highest_NQR_line_MHz": 1.09}, "O1": {"Vzz_1e21_V_per_m2": -3.27, "asymmetry": 0.03, "Vzz_axis": "along c", "isotope": "17O", "quadrupole_coupling_size_MHz": 2.02, "highest_NQR_line_MHz": 0.607}, "O2": {"Vzz_1e21_V_per_m2": -2.83, "asymmetry": 0.05, "Vzz_axis": "along c (towards a neighbouring Ca)", "isotope": "17O", "quadrupole_coupling_size_MHz": 1.75, "highest_NQR_line_MHz": 0.525}, "O3": {"Vzz_1e21_V_per_m2": -2.85, "asymmetry": 0.23, "Vzz_axis": "at 52° to its shortest bond (to Mo)", "isotope": "17O", "quadrupole_coupling_size_MHz": 1.76, "highest_NQR_line_MHz": 0.524}, "O4": {"Vzz_1e21_V_per_m2": 3.2, "asymmetry": 0.73, "Vzz_axis": "at right angles to c", "isotope": "17O", "quadrupole_coupling_size_MHz": 1.98, "highest_NQR_line_MHz": 0.549}}}, "ground_state": {"method": "r²SCAN+U", "program": "dft", "energy_above_hull_meV_per_atom": 84, "magnetic_order": "antiferromagnetic"}, "notes_on_the_results": {"notes": ["By Löwdin's projections, O1's p orbital along the axis of Vzz holds 1.72 electrons, and the two across it 1.63 each on average; O3's p orbital along the axis of Vzz holds 1.69 electrons, and the two across it 1.64 each on average; O4's p orbital along the axis of Vzz holds 1.63 electrons, and the two across it 1.69 each on average. These counts move charge from anions to cations, so they compare only between sites with like neighbours, and to about 0.03 electron. In our tests an imbalance of under 0.2 electron followed the gradient poorly.", "The gradients are those of the magnetic state, whose order, uneven filling of the orbitals or slight distortion can give a site a gradient or an asymmetry that the structure's symmetry forbids. Where it makes a site's atoms differ, the largest is given. Vzz runs from −2.85 to −2.73 at O3 and from +3.08 to +3.20 at O4. An NQR line leaves out the hyperfine field of that order, which would split it.", "Where the asymmetry is near 1, Vzz's sign and axis say little.", "The remaining notes are on the crystal's structure and ground state.", "Another structure of this formula, one from the Materials Project in space group P-1, lies 36 meV per atom below the crystal.", "In its magnetic order, a distortion strains the crystal by up to 0.5% and shifts atoms by up to 0.03 Å, which is averaged out in the structure that is given.", "The electrons with a U may settle in several states, and this is the lowest that a search found in this cell.", "A U works against bonds between atoms of Mo or W, and favours moments in their place: in our tests with r²SCAN, it removed the pairs of MoO₂'s measured structure, and took the real La₂Mo₂O₇ from 9 to 67 meV per atom above the hull. Here such atoms have moments and lie near enough to bond, so those moments, the structure and any gap may be false, and the crystal may seem more stable than it is."]}, "run_times": {"this_property": ["r²SCAN+U single point with electric field gradients (52 atoms, 72 k-points, spin-polarised): 3.5 min on 16 vCPUs (AMD EPYC).", "r²SCAN+U single point (52 atoms, 72 k-points, spin-polarised): 4.9 min on 16 vCPUs (AMD EPYC).", "Together these used 2.2 vCPU-hours."]}}